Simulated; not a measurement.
{"formula": "MoNi2Si3", "space_group": "Pmc2_1", "property": "orbital make-up of the electronic states", "method": {"name": "r²SCAN, with Löwdin's projections of the states", "program": "our DFT code", "known_error": "In our tests on 61 crystals, our DFT code and VASP agreed within 0.05 eV on a centre and 1 point on a share nine times in ten, but another choice of orbitals often changes a share by 10 to 60% of itself, and typically moves a centre by 0.1 eV, or by 0.3 for an early metal's d and 0.7 for a metal's p."}, "notes": ["Our DFT code projects the states on free atoms' orbitals, made orthogonal by Löwdin's method, and our own script averages over energy, so counts and shares are approximate.", "A shell's centre is the mean energy of the middle 80% of its filled states, over all its element's atoms, and its marks are the means around their 10% and 90% points. Its count includes its share of the bonds, so a formally empty shell has one too.", "Energies are from the Fermi level, and states are counted down to −12 eV, or −17 for Mo 4d and Si 3p. A shell may have gaps between its marks, so its centre is a mean and needn't be a level. Weight in a distant band can pull a mark far out, and the centre too.", "Densities of states are of both spins, and are converged to about 5%, except beside narrow peaks and in dips. Those at the Fermi level are averaged over about 0.1 eV, so beside a steep edge they take in its tail.", "The rest of the states lies in shells that aren't named, such as most elements' outer s, or in no orbital, as between the atoms. Most metals' empty p shells aren't projected on, so their neighbours' counts and shares take in part of that weight."], "values": {"filled_shells": {"Mo 4d": {"electrons_per_atom": 5.7, "centre_eV": -2.82, "lower_mark_eV": -6.7, "upper_mark_eV": -0.8}, "Ni 3d": {"electrons_per_atom": 8.9, "centre_eV": -2.71, "lower_mark_eV": -4.5, "upper_mark_eV": -1.3}, "Si 3p": {"electrons_per_atom": 2.8, "centre_eV": -4.17, "lower_mark_eV": -8.3, "upper_mark_eV": -1.3}}, "states_at_the_fermi_level_per_eV_per_atom": 0.21, "mean_states_per_eV_per_atom_in_ranges_from_the_fermi_level": {"−1.5 to 0 eV": 0.59, "−0.3 to 0 eV": 0.2, "0 to 0.3 eV": 0.27, "0 to 1.5 eV": 0.28}, "shares_at_the_fermi_level_percent": {"Mo 4d": 33, "Ni 3d": 31, "Si 3p": 25, "the rest": 10}, "states_at_the_fermi_level_per_eV_per_atom_of_its_element": {"Mo 4d": 0.42, "Ni 3d": 0.2, "Si 3p": 0.1}}, "structure": {"cell": {"a": 3.414, "b": 8.656, "c": 5.189}, "sites": [["Mo", "2a", 0, 0.1045, 0], ["Ni", "2a", 0, 0.2274, 0.4981], ["Ni", "2b", 0.5, 0.462, 0.5223], ["Si", "2a", 0, 0.3903, 0.8398], ["Si", "2b", 0.5, 0.0864, 0.6515], ["Si", "2b", 0.5, 0.2856, 0.1955]], "relaxed_in": "r²SCAN", "starting_structure": "a calculated one from the Alexandria database"}, "ground_state": {"method": "r²SCAN", "program": "our DFT code", "energy_above_hull_meV_per_atom": 49, "magnetic_order": "none"}, "notes_on_the_results": {"notes": ["Within 1.5 eV of the Fermi level the density of states, per eV and atom and averaged over about 0.1 eV, is highest (1.15) at −1.40 eV. Within 1.5 eV of the Fermi level it is lowest (0.20) at −0.10 eV."]}, "run_times": {"this_property": ["Our DFT code, r²SCAN single point with density of states (12 atoms, 280 k-points, 1,976-point k-mesh for the density of states): 46 s on 16 vCPUs (AMD EPYC)."]}}